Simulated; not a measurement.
{"series": "Crystals in Imm2 with 2 Cu, 1 Ge and 1+2 X in the primitive cell: Hall coefficients", "what_changes": "the element X, and at times its site or the structure's type", "about": "These values are gathered from the members' own records, and the series may have further members that aren't given here. A pair of members is compared in the methods that have both. The methods disagree on it if two put it in opposite orders, each by more than any stated margin, and it's otherwise too close to tell if one is within that margin. Signs are counted likewise. A percentage is null where the mean size is within the margin. Agreement between methods doesn't show that they're right.", "quantities": [{"quantity": "the mean weak-field Hall coefficient at 295 K, for equal mean free paths, in 1e-10 m³/C", "methods_and_checks": ["Plane-wave PAW DFT, on perfect crystals at zero pressure, some of which may really be disordered, or stable only at another pressure or temperature. The main method is r²SCAN. Every method takes the main one's 0 K lattice. The transport is semiclassical, and the scattering isn't calculated: all states are assumed to have equal paths. The mean is a third of the Hall tensor's trace, and is negative for electrons. Our Hall coefficients missed their lab check, which was fixed beforehand for equal paths. In 15 nonmagnetic compounds at room temperature, two of them silicides and none an aluminide, the main method's differed from the measured ones by a median 59%, with one sign wrong, and 5 of 14 elements' signs were wrong too. For equal times the compounds' differed by 57%, with no sign wrong. With the phonons' own scattering they differed by 39%, with no sign wrong, in the 14 that gave a value. Most of the measurements are of films or were read off figures, and three doubtful ones were left out. Other studies of three of our worst misses, which we looked for only afterwards, differ from those used by up to tenfold and lie nearer to ours, so these figures may overstate our errors up to twofold."], "members": [{"member": "Cu2GeS3 (Imm2)", "note": "In r²SCAN, PBEsol and r²SCAN with spin–orbit coupling its Fermi surface is small, so a slight shift of its bands or slight doping could change these values greatly. It has a gap, or nearly one, in LAK and HSE06, so it may be no metal. A hybrid's coarse mesh can open a false gap. For a field along at least one axis, the Hall coefficient's sign depends on the scattering. In r²SCAN its ρλ differs 4.3-fold between directions, so a polycrystal's Hall coefficient can lie far from this mean. There's no value in LAK and HSE06.", "r²SCAN": -656.0, "PBEsol": -92.4, "r²SCAN with spin–orbit coupling": -672.0}, {"member": "Cu2GeSe3 (Imm2)", "note": "In LAK its Fermi surface is small, so a slight shift of its bands or slight doping could change these values greatly. It has a gap, or nearly one, in HSE06, so it may be no metal. A hybrid's coarse mesh can open a false gap. For a field along at least one axis, the Hall coefficient's sign depends on the scattering. In r²SCAN its ρλ differs 4.3-fold between directions, so a polycrystal's Hall coefficient can lie far from this mean. There's no value in HSE06.", "r²SCAN": -42.2, "PBEsol": -20.4, "LAK": -71.8, "r²SCAN with spin–orbit coupling": -41.9}], "agreement": {"margin": 0.05, "all methods": {"on_each_member's_sign": {"agree": 2, "disagree": 0}, "on_each_pair's_order": {"agree": 1, "disagree": 0}}, "PBEsol against r²SCAN": {"on_each_member's_sign": {"agree": 2, "disagree": 0}, "on_each_pair's_order": {"agree": 1, "disagree": 0}, "mean_difference": 293.0, "mean_absolute_difference_as_percent_of_the_mean_size": 83.8, "mean_absolute_difference_in_changes_between_members_as_percent_of_their_mean_size": 88.3}, "r²SCAN with spin–orbit coupling against r²SCAN": {"on_each_member's_sign": {"agree": 2, "disagree": 0}, "on_each_pair's_order": {"agree": 1, "disagree": 0}, "mean_difference": -7.85, "mean_absolute_difference_as_percent_of_the_mean_size": 2.3, "mean_absolute_difference_in_changes_between_members_as_percent_of_their_mean_size": 2.7}}}, {"quantity": "the mean weak-field Hall coefficient at 295 K, for equal relaxation times, in 1e-10 m³/C", "methods_and_checks": ["Plane-wave PAW DFT, on perfect crystals at zero pressure, some of which may really be disordered, or stable only at another pressure or temperature. The main method is r²SCAN. Every method takes the main one's 0 K lattice. The transport is semiclassical, and the scattering isn't calculated: all states are assumed to have equal times. The mean is a third of the Hall tensor's trace, and is negative for electrons. Our Hall coefficients missed their lab check, which was fixed beforehand for equal paths. In 15 nonmagnetic compounds at room temperature, two of them silicides and none an aluminide, the main method's differed from the measured ones by a median 59%, with one sign wrong, and 5 of 14 elements' signs were wrong too. For equal times the compounds' differed by 57%, with no sign wrong. With the phonons' own scattering they differed by 39%, with no sign wrong, in the 14 that gave a value. Most of the measurements are of films or were read off figures, and three doubtful ones were left out. Other studies of three of our worst misses, which we looked for only afterwards, differ from those used by up to tenfold and lie nearer to ours, so these figures may overstate our errors up to twofold."], "members": [{"member": "Cu2GeS3 (Imm2)", "note": "In r²SCAN, PBEsol and r²SCAN with spin–orbit coupling its Fermi surface is small, so a slight shift of its bands or slight doping could change these values greatly. It has a gap, or nearly one, in LAK and HSE06, so it may be no metal. A hybrid's coarse mesh can open a false gap. For a field along at least one axis, the Hall coefficient's sign depends on the scattering. In r²SCAN its ρλ differs 4.3-fold between directions, so a polycrystal's Hall coefficient can lie far from this mean. There's no value in LAK and HSE06.", "r²SCAN": -982.0, "PBEsol": -186.0, "r²SCAN with spin–orbit coupling": -999.0}, {"member": "Cu2GeSe3 (Imm2)", "note": "In LAK its Fermi surface is small, so a slight shift of its bands or slight doping could change these values greatly. It has a gap, or nearly one, in HSE06, so it may be no metal. A hybrid's coarse mesh can open a false gap. For a field along at least one axis, the Hall coefficient's sign depends on the scattering. In r²SCAN its ρλ differs 4.3-fold between directions, so a polycrystal's Hall coefficient can lie far from this mean. There's no value in HSE06.", "r²SCAN": -94.4, "PBEsol": -66.7, "LAK": -164.0, "r²SCAN with spin–orbit coupling": -105.0}], "agreement": {"margin": 0.05, "all methods": {"on_each_member's_sign": {"agree": 2, "disagree": 0}, "on_each_pair's_order": {"agree": 1, "disagree": 0}}, "PBEsol against r²SCAN": {"on_each_member's_sign": {"agree": 2, "disagree": 0}, "on_each_pair's_order": {"agree": 1, "disagree": 0}, "mean_difference": 412.0, "mean_absolute_difference_as_percent_of_the_mean_size": 76.5, "mean_absolute_difference_in_changes_between_members_as_percent_of_their_mean_size": 86.6}, "r²SCAN with spin–orbit coupling against r²SCAN": {"on_each_member's_sign": {"agree": 2, "disagree": 0}, "on_each_pair's_order": {"agree": 1, "disagree": 0}, "mean_difference": -13.8, "mean_absolute_difference_as_percent_of_the_mean_size": 2.6, "mean_absolute_difference_in_changes_between_members_as_percent_of_their_mean_size": 0.7}}}, {"quantity": "the transverse magnetoresistance at 295 K, in 10 T and for a path of 10 nm, in %", "methods_and_checks": ["Plane-wave PAW DFT, on perfect crystals at zero pressure, some of which may really be disordered, or stable only at another pressure or temperature. The main method is r²SCAN. Every method takes the main one's 0 K lattice. The transport is semiclassical, and the scattering isn't calculated: all states are assumed to have equal paths. It's a mean over three axes at right angles, and has no lab check."], "members": [{"member": "Cu2GeS3 (Imm2)", "note": "In r²SCAN, PBEsol and r²SCAN with spin–orbit coupling its Fermi surface is small, so a slight shift of its bands or slight doping could change these values greatly. It has a gap, or nearly one, in LAK and HSE06, so it may be no metal. A hybrid's coarse mesh can open a false gap. There's no value in LAK and HSE06.", "r²SCAN": 4.1, "PBEsol": 2.7, "r²SCAN with spin–orbit coupling": 4.1}, {"member": "Cu2GeSe3 (Imm2)", "note": "In LAK its Fermi surface is small, so a slight shift of its bands or slight doping could change these values greatly. It has a gap, or nearly one, in HSE06, so it may be no metal. A hybrid's coarse mesh can open a false gap. There's no value in HSE06.", "r²SCAN": 2.4, "PBEsol": 3.1, "LAK": 2.5, "r²SCAN with spin–orbit coupling": 2.3}], "agreement": {"margin": 0.01, "all methods": {"on_each_member's_sign": {"agree": 2, "disagree": 0}, "on_each_pair's_order": {"agree": 0, "disagree": 1}}, "PBEsol against r²SCAN": {"on_each_member's_sign": {"agree": 2, "disagree": 0}, "on_each_pair's_order": {"agree": 0, "disagree": 1}, "mean_difference": -0.35, "mean_absolute_difference_as_percent_of_the_mean_size": 32.3, "mean_absolute_difference_in_changes_between_members_as_percent_of_their_mean_size": 123.5}, "r²SCAN with spin–orbit coupling against r²SCAN": {"on_each_member's_sign": {"agree": 2, "disagree": 0}, "on_each_pair's_order": {"agree": 1, "disagree": 0}, "mean_difference": -0.05, "mean_absolute_difference_as_percent_of_the_mean_size": 1.5, "mean_absolute_difference_in_changes_between_members_as_percent_of_their_mean_size": 5.9}}}]}